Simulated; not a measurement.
{"formula": "InGeO3", "space_group": "P-31m", "property": "spin–orbit splittings at the band edges", "method": {"name": "r²SCAN with spin–orbit coupling", "program": "dft", "known_error": "In our tests on 11 semiconductors with no atom heavier than tellurium, r²SCAN's split-off energies were typically 5% under the measured ones (in Carrier and Wei, arXiv:cond-mat/0403409), while its gaps are usually too narrow, and its spin splittings have had only one test against measurement (Sakano et al., arXiv:1205.3005)."}, "notes": ["The bands, and so the gap, were made self-consistent with spin–orbit coupling, with no atom moved.", "The crystal has an inversion, which with time reversal keeps every level twofold, so no band's spins are split.", "Coordinates of k are in the reciprocal axes of the conventional cell.", "The remaining notes are on the crystal's structure and ground state.", "The gap of an oxide of Zn, Cd, In or tetravalent Sn in r²SCAN is often half the real one."], "structure": {"cell": {"a": 5.316, "c": 5.959}, "sites": [["In", "2c", "1/3", "2/3", 0], ["Ge", "2e", 0, 0, 0.2967], ["O", "6k", 0.317, 0, 0.1973]], "relaxed_in": "r²SCAN", "starting_structure": "a calculated one from the Alexandria database"}, "values": {"r²SCAN_gap_without_the_coupling_eV": 1.92, "r²SCAN_gap_with_the_coupling_eV": 1.92, "valence_top_at": "near k = (0.66, −0.33, 0.32)", "conduction_bottom_at": "A", "valence_spin_splitting_meV": 0, "valence_spin_splitting_coefficient_α_eV_Å": 0, "conduction_spin_splitting_meV": 0, "conduction_spin_splitting_coefficient_α_eV_Å": 0}, "ground_state": {"method": "r²SCAN", "program": "dft", "energy_above_hull_meV_per_atom": 82, "magnetic_order": "none"}, "notes_on_the_results": {"notes": ["Without the coupling, neither edge is a threefold level that lies clear of the other bands, so no split-off energy is given."]}, "run_times": {"this_property": ["r²SCAN+SOC single point with band energies (10 atoms, 81 k-points, with a search for the band edges over many further k-points): 8 s on 16 vCPUs (AMD EPYC)."]}}